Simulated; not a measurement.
{"material": "amorphous Al₀.₇Ga₀.₃O₁.₀₉N₀.₂₇ on Ge", "family": "amorphous insulators on silicon, germanium and other cubic channels", "design": {"channel": "Ge", "host": "Al", "guest": "Ga", "share": 0.3, "nitrogen": 0.2}, "what": "one cell of amorphous Al₀.₇Ga₀.₃O₁.₀₉N₀.₂₇", "formula": "Al37Ga16N15O57", "method": "Quenched from the melt with the learned potential PET-MAD, which also gave the vibrations, and relaxed with its cell in r²SCAN (our DFT code). The gap with vibrations is from one snapshot, so its difference from the gap at rest is noisy. A gap is at Γ. It passes over one filled level for every 20 anions, and up to as many empty ones that are spread over fewer than ten atoms. Our DFT code is version 0.2.0, and VASP is version 6.6.1, in our patched build r10. PET-MAD gives forces in two ways, as the gradient of its energy and by a quicker direct prediction, which needn't agree with it. This cell was quenched with the gradient, and the glasses in the method's own check against measurements with the direct forces. The optical permittivity is from r²SCAN in VASP.", "check_against_measurements": {"summary": "This method failed its check, against internal photoemission from one group on 12 channels and photoemission from seven groups on silicon. Between channels, a change in the insulator's conduction edge over the channel's valence edge was 0.68 eV off (root mean square), where 0.5 was allowed and predicting no change gives 0.70. A change of insulator was 0.69 eV off for electrons, against 0.64, and 0.87 for holes, against 0.92. Without silica, both were about twice as far off as predicting no change. Against internal photoemission, the conduction edges of insulators other than silica lay 0.5 eV too low on silicon, on average, and 0.5 eV too high on germanium. Barriers for holes were 0.7 eV too high on average, and Al₂O₃'s and HfO₂'s on silicon 0.9 to 2.3 eV too high. Nine of the alloy channels weren't compared, SiGe among them. The channel's gap, which the barrier for electrons subtracts, is unchecked, as are the density, the permittivity and the bonds.", "properties": {}}, "caveats": ["By our own rule, a cell is partly crystallised if its cations' strongest Bragg peak is over half a perfect crystal's. Glassy ones have 0.15 to 0.4 of it, and some lie between.", "The hybrid's gaps of these glasses can miss those of real films by about 2 eV either way. Silica's is 9.9 eV against a measured 8.9 (Afanas'ev and Stesmans, 2000)."], "quench_ps": 13.8, "partly_crystallised": false, "density_g_cm3": 3.698, "optical_permittivity_zz": 3.253, "gap_ev": {"r2scan": 2.959, "hse06": 3.946, "dielectric_dependent_pbe0": 5.197, "dielectric_dependent_pbe0_with_vibrations": 5.1}, "cations": {"Al": {"anions_around": 4.432, "median_bond_angstrom": 1.814}, "Ga": {"anions_around": 4.0, "median_bond_angstrom": 1.904}}, "largest_force_left_ev_angstrom": 0.056, "structure_from_learned_potential": {"lattice_angstrom": [[11.344, 0.0, 0.0], [0.0, 11.344, 0.0], [0.0, 0.0, 11.344]], "sites_fractional": [["Al", 0.06, 0.655, 0.888], ["N", 0.5372, 0.0571, 0.4749], ["O", 0.2933, 0.3775, 0.0063], ["O", 0.084, 0.9002, 0.0037], ["Al", 0.9354, 0.6423, 0.5789], ["Al", 0.7733, 0.0958, 0.1314], ["O", 0.8948, 0.15, 0.7567], ["Ga", 0.6544, 0.1573, 0.4189], ["Al", 0.8256, 0.3033, 0.5603], ["Al", 0.7298, 0.6116, 0.7509], ["Al", 0.6638, 0.8395, 0.1925], ["O", 0.6628, 0.9826, 0.1217], ["O", 0.218, 0.4115, 0.6361], ["O", 0.7508, 0.0996, 0.2931], ["Ga", 0.7016, 0.731, 0.9975], ["Al", 0.3543, 0.4859, 0.6293], ["Al", 0.5147, 0.9083, 0.4077], ["O", 0.9505, 0.0764, 0.1303], ["Al", 0.9098, 0.5252, 0.3795], ["Al", 0.3885, 0.359, 0.8788], ["N", 0.9398, 0.9036, 0.3625], ["Ga", 0.7808, 0.0802, 0.6645], ["O", 0.0014, 0.1584, 0.3525], ["O", 0.3592, 0.9235, 0.4323], ["O", 0.9596, 0.3442, 0.6321], ["O", 0.8702, 0.5972, 0.7036], ["O", 0.4649, 0.4781, 0.2076], ["Ga", 0.878, 0.0498, 0.3902], ["O", 0.3545, 0.607, 0.0478], ["O", 0.4298, 0.3448, 0.6416], ["Ga", 0.3335, 0.6325, 0.8877], ["O", 0.6556, 0.7326, 0.6892], ["O", 0.9993, 0.7841, 0.5917], ["Al", 0.2711, 0.8638, 0.3239], ["O", 0.6282, 0.4947, 0.7487], ["O", 0.4439, 0.7353, 0.8356], ["O", 0.5757, 0.3127, 0.3773], ["O", 0.0355, 0.6711, 0.0434], ["O", 0.5978, 0.5663, 0.4304], ["Al", 0.9526, 0.4274, 0.9071], ["Al", 0.2977, 0.1535, 0.2174], ["O", 0.817, 0.918, 0.7035], ["N", 0.4899, 0.0541, 0.9617], ["Ga", 0.88, 0.7889, 0.2658], ["Al", 0.8045, 0.4084, 0.1402], ["Al", 0.6709, 0.4387, 0.9006], ["Ga", 0.8705, 0.2108, 0.9076], ["Al", 0.6846, 0.6989, 0.4448], ["Al", 0.6057, 0.5338, 0.1615], ["Ga", 0.11, 0.0164, 0.1119], ["O", 0.213, 0.972, 0.2316], ["O", 0.0248, 0.5395, 0.4982], ["Ga", 0.3338, 0.0947, 0.9331], ["O", 0.1258, 0.3312, 0.4245], ["O", 0.5081, 0.8941, 0.7024], ["O", 0.7269, 0.4873, 0.2568], ["Al", 0.496, 0.7388, 0.6853], ["O", 0.1275, 0.998, 0.5], ["N", 0.1745, 0.5221, 0.2071], ["Al", 0.0528, 0.8648, 0.4639], ["Al", 0.3196, 0.4716, 0.1296], ["O", 0.8109, 0.3673, 0.8736], ["N", 0.0284, 0.2774, 0.8955], ["O", 0.9214, 0.4716, 0.0559], ["O", 0.3047, 0.2342, 0.8281], ["Al", 0.3704, 0.0755, 0.4649], ["Al", 0.2897, 0.2511, 0.6677], ["O", 0.313, 0.9439, 0.8672], ["Al", 0.5028, 0.9993, 0.1242], ["Al", 0.0237, 0.2337, 0.7293], ["N", 0.0968, 0.952, 0.7496], ["N", 0.5997, 0.6912, 0.1278], ["O", 0.5267, 0.8909, 0.2575], ["O", 0.0541, 0.5156, 0.8421], ["Ga", 0.4427, 0.6384, 0.436], ["O", 0.4083, 0.6358, 0.605], ["Ga", 0.5038, 0.0514, 0.6487], ["O", 0.6797, 0.3124, 0.6055], ["Al", 0.9571, 0.8064, 0.0152], ["Al", 0.6735, 0.4337, 0.3972], ["N", 0.3599, 0.7162, 0.2977], ["Ga", 0.4258, 0.3776, 0.3381], ["Ga", 0.4359, 0.7248, 0.1425], ["O", 0.362, 0.4964, 0.8019], ["O", 0.6346, 0.8497, 0.9022], ["Al", 0.6671, 0.8903, 0.7553], ["O", 0.3008, 0.3257, 0.2418], ["Al", 0.1732, 0.8814, 0.8682], ["Al", 0.5742, 0.3556, 0.704], ["O", 0.7312, 0.6016, 0.9067], ["Al", 0.1246, 0.1671, 0.4534], ["N", 0.8228, 0.8067, 0.1016], ["Al", 0.9654, 0.2133, 0.2112], ["O", 0.8273, 0.2584, 0.1558], ["O", 0.8248, 0.639, 0.4687], ["O", 0.426, 0.8636, 0.0602], ["O", 0.4416, 0.1099, 0.2128], ["Al", 0.1823, 0.035, 0.6456], ["O", 0.7237, 0.7875, 0.3258], ["O", 0.6686, 0.4362, 0.0577], ["Al", 0.9649, 0.8665, 0.7261], ["O", 0.1553, 0.7722, 0.386], ["O", 0.2678, 0.1525, 0.3796], ["O", 0.7491, 0.1372, 0.9769], ["N", 0.5512, 0.3163, 0.8658], ["Ga", 0.1575, 0.2691, 0.0021], ["O", 0.3657, 0.4865, 0.447], ["O", 0.1969, 0.7224, 0.8607], ["N", 0.1367, 0.1924, 0.6246], ["Al", 0.4648, 0.8868, 0.9055], ["O", 0.9572, 0.7739, 0.8572], ["O", 0.5504, 0.776, 0.4833], ["Al", 0.0145, 0.5578, 0.1534], ["O", 0.092, 0.2838, 0.1589], ["Ga", 0.2122, 0.6399, 0.3083], ["O", 0.9515, 0.6422, 0.2724], ["N", 0.8052, 0.1423, 0.5131], ["Al", 0.0865, 0.4051, 0.5556], ["O", 0.8174, 0.4062, 0.4448], ["Ga", 0.6003, 0.152, 0.8919], ["Al", 0.1315, 0.3798, 0.2772], ["N", 0.3437, 0.0964, 0.6246], ["O", 0.97, 0.4285, 0.2691], ["N", 0.6382, 0.0709, 0.7453], ["N", 0.2269, 0.1293, 0.0584]]}, "structure_after_r2scan": {"lattice_angstrom": [[11.244, 0.092, 0.023], [0.092, 11.465, 0.087], [0.023, 0.087, 11.272]], "sites_fractional": [["Al", 0.0616, 0.6569, 0.8891], ["N", 0.5376, 0.0555, 0.4696], ["O", 0.2932, 0.3774, 0.0084], ["O", 0.0809, 0.9043, 0.9979], ["Al", 0.9384, 0.6395, 0.5819], ["Al", 0.7735, 0.0924, 0.1302], ["O", 0.8923, 0.153, 0.7603], ["Ga", 0.6548, 0.1574, 0.4165], ["Al", 0.8257, 0.3023, 0.5614], ["Al", 0.7297, 0.6103, 0.7503], ["Al", 0.663, 0.8363, 0.1934], ["O", 0.6643, 0.9803, 0.1236], ["O", 0.2172, 0.4079, 0.6359], ["O", 0.7522, 0.1017, 0.2906], ["Ga", 0.703, 0.7305, 0.9976], ["Al", 0.3521, 0.486, 0.6315], ["Al", 0.5155, 0.9075, 0.406], ["O", 0.951, 0.0725, 0.1281], ["Al", 0.9071, 0.528, 0.3813], ["Al", 0.3869, 0.3588, 0.8788], ["N", 0.9383, 0.9025, 0.367], ["Ga", 0.7811, 0.0838, 0.666], ["O", 0.0002, 0.1572, 0.3504], ["O", 0.3586, 0.9227, 0.4304], ["O", 0.9587, 0.3441, 0.6333], ["O", 0.874, 0.5923, 0.7086], ["O", 0.4659, 0.4817, 0.2082], ["Ga", 0.8788, 0.0492, 0.3911], ["O", 0.3559, 0.6072, 0.0449], ["O", 0.4302, 0.3455, 0.6445], ["Ga", 0.3358, 0.6345, 0.8833], ["O", 0.6597, 0.732, 0.6806], ["O", 0.9995, 0.7799, 0.5947], ["Al", 0.2717, 0.8529, 0.3282], ["O", 0.6281, 0.4952, 0.7486], ["O", 0.4451, 0.7366, 0.829], ["O", 0.5769, 0.3161, 0.3793], ["O", 0.0389, 0.6761, 0.045], ["O", 0.5979, 0.5686, 0.4358], ["Al", 0.9552, 0.4309, 0.905], ["Al", 0.3053, 0.1714, 0.2118], ["O", 0.8168, 0.9203, 0.7003], ["N", 0.4907, 0.0512, 0.959], ["Ga", 0.8794, 0.7906, 0.2707], ["Al", 0.8125, 0.411, 0.1458], ["Al", 0.6706, 0.4394, 0.9035], ["Ga", 0.8689, 0.2168, 0.9112], ["Al", 0.683, 0.7004, 0.4551], ["Al", 0.6078, 0.5355, 0.1617], ["Ga", 0.1146, 0.0104, 0.1122], ["O", 0.1999, 0.9366, 0.2256], ["O", 0.0266, 0.5373, 0.4977], ["Ga", 0.3336, 0.0934, 0.9335], ["O", 0.1241, 0.3292, 0.4226], ["O", 0.509, 0.8956, 0.7003], ["O", 0.7284, 0.4905, 0.2597], ["Al", 0.4966, 0.7424, 0.6749], ["O", 0.1262, 0.9984, 0.4985], ["N", 0.1739, 0.5228, 0.2084], ["Al", 0.0546, 0.8635, 0.4678], ["Al", 0.3199, 0.4745, 0.1289], ["O", 0.8128, 0.3715, 0.8743], ["N", 0.0291, 0.2786, 0.8957], ["O", 0.9243, 0.4776, 0.0541], ["O", 0.3041, 0.2344, 0.8291], ["Al", 0.368, 0.0734, 0.4578], ["Al", 0.2884, 0.2512, 0.6662], ["O", 0.3118, 0.9468, 0.8649], ["Al", 0.5024, 0.9964, 0.1221], ["Al", 0.0228, 0.2328, 0.7307], ["N", 0.095, 0.9507, 0.745], ["N", 0.6004, 0.6917, 0.1295], ["O", 0.5223, 0.8881, 0.2553], ["O", 0.0639, 0.5171, 0.8489], ["Ga", 0.4404, 0.6375, 0.436], ["O", 0.4052, 0.6349, 0.605], ["Ga", 0.5039, 0.0526, 0.6448], ["O", 0.6819, 0.3085, 0.6135], ["Al", 0.9573, 0.8092, 0.0157], ["Al", 0.6731, 0.4367, 0.3995], ["N", 0.3583, 0.7098, 0.2979], ["Ga", 0.427, 0.383, 0.3395], ["Ga", 0.4338, 0.7248, 0.1411], ["O", 0.3597, 0.4967, 0.8019], ["O", 0.6362, 0.8479, 0.8991], ["Al", 0.6677, 0.8917, 0.7523], ["O", 0.306, 0.3303, 0.2415], ["Al", 0.1732, 0.8826, 0.8655], ["Al", 0.5745, 0.3574, 0.7074], ["O", 0.7267, 0.602, 0.9067], ["Al", 0.1228, 0.1657, 0.4507], ["N", 0.8225, 0.8043, 0.1043], ["Al", 0.9672, 0.2058, 0.2059], ["O", 0.832, 0.2603, 0.1506], ["O", 0.825, 0.6384, 0.4733], ["O", 0.4277, 0.8623, 0.0558], ["O", 0.4441, 0.1103, 0.2084], ["Al", 0.1816, 0.0354, 0.6433], ["O", 0.7201, 0.7902, 0.3331], ["O", 0.6729, 0.4379, 0.0609], ["Al", 0.9642, 0.865, 0.7251], ["O", 0.1591, 0.7637, 0.4022], ["O", 0.2625, 0.1464, 0.3682], ["O", 0.7478, 0.1387, 0.9776], ["N", 0.5514, 0.3174, 0.8698], ["Ga", 0.1584, 0.2699, 0.0024], ["O", 0.3618, 0.4877, 0.4476], ["O", 0.1974, 0.7255, 0.8583], ["N", 0.1347, 0.1917, 0.6224], ["Al", 0.4658, 0.8858, 0.9001], ["O", 0.9548, 0.7741, 0.8577], ["O", 0.5439, 0.7764, 0.4891], ["Al", 0.0141, 0.5635, 0.1532], ["O", 0.0926, 0.2842, 0.1608], ["Ga", 0.2091, 0.6345, 0.3163], ["O", 0.9526, 0.6448, 0.2752], ["N", 0.8056, 0.1442, 0.5121], ["Al", 0.0858, 0.4016, 0.5547], ["O", 0.8172, 0.4086, 0.4485], ["Ga", 0.5996, 0.1518, 0.8909], ["Al", 0.124, 0.3823, 0.276], ["N", 0.3432, 0.0988, 0.619], ["O", 0.9644, 0.4338, 0.267], ["N", 0.6367, 0.0704, 0.7444], ["N", 0.2282, 0.1288, 0.063]]}, "run_times": ["r²SCAN and HSE06 on the channel's crystal in our DFT code (8 atoms): 44 s on 16 vCPUs (Intel Xeon).", "melt and quench of the insulator on the channel with PET-MAD, 10 runs (261 atoms): 768 to 1,365 s each on 16 vCPUs (AMD EPYC, Intel Xeon).", "r²SCAN relaxation of the stack in our DFT code, 10 runs (261 atoms): 346 to 709 s each on 16 vCPUs (Intel Xeon).", "melt, quench and vibrations of the glass with PET-MAD, on its energy's gradient, 6 runs (125 atoms): 3,191 to 5,780 s each on 4 vCPUs (AMD EPYC, Intel Xeon).", "r²SCAN relaxation of the glass in our DFT code, 6 runs (125 atoms): 97 to 884 s each on 16 vCPUs (AMD EPYC, Intel Xeon).", "levels of the glass in our DFT code, once with HSE06 and twice with dielectric-dependent PBE0, 6 runs (125 atoms): 226 to 333 s each on 16 vCPUs (AMD EPYC, Intel Xeon)."]}